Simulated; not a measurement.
{"formula": "Cu2CdGeSeS3", "space_group": "Cm", "property": "band gap", "method": {"name": "HSE06, without phonons or spin–orbit coupling, but for the values that name the coupling", "program": "dft", "known_error": "In our tests on 80 compounds of Cu or Ag, HSE06 missed the measured gap by 0.35 eV on average, and was usually too narrow."}, "values": {"band_gap_eV": 1.41, "gap_type": "direct", "valence_top_at": "Γ", "conduction_bottom_at": "Γ", "least_direct_gap_eV": 1.41, "band_gap_with_spin_orbit_eV": 1.41}, "structure": {"cell": {"a": 7.873, "b": 7.861, "c": 6.582, "beta": 126.18}, "sites": [["Cu", "4b", 0, 0.2353, 0], ["Cd", "2a", 0.4908, 0, 0.4777], ["Ge", "2a", 0.9836, 0, 0.4828], ["Se", "2a", 0.3569, 0, 0.7619], ["S", "2a", 0.8913, 0, 0.7487], ["S", "4b", 0.3561, 0.2742, 0.2184]], "relaxed_in": "r²SCAN", "starting_structure": "a calculated one from the Open Quantum Materials Database"}, "ground_state": {"method": "r²SCAN", "program": "dft", "energy_above_hull_meV_per_atom": 14, "band_gap_eV": 0.61, "magnetic_order": "none"}, "notes_on_the_results": {"notes": ["Spin–orbit coupling doesn't change the gap in r²SCAN on this structure, and so is taken not to change HSE06's."]}, "run_times": {"this_property": ["HSE06 single point with band energies (8 atoms, 100 k-points, bands at 2 k-points): 52 s on 16 vCPUs (AMD EPYC).", "r²SCAN+SOC single point with band energies (8 atoms, 100 k-points, with a search for the band edges): 3.0 min on 16 vCPUs (Intel Xeon).", "Together these used 62 vCPU-minutes.", "Of these, the runs added for a study of the band edges with spin–orbit coupling used 48 vCPU-minutes."]}}